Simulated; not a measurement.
{"formula": "Rb2AuF", "space_group": "Pnma", "property": "Bader charges", "method": {"name": "r²SCAN+rVV10, with Bader's analysis of the density", "program": "our DFT code", "known_error": "In our tests on over 100 crystals, our DFT code's and VASP's mean charges of an element differed by 0.01 e in the median, and by about 0.3 e at most, in perchlorates, where our DFT code's match a calculation with all the electrons."}, "notes": ["A Bader charge is not an oxidation state: in a salt it's usually smaller, and in an alloy it also counts how the atoms share the space.", "Our own script averages the atoms' charges, and gives any maximum of the density on a bond between two like atoms of a non-metal or metalloid to those atoms.", "The values leave out spin–orbit coupling.", "The remaining notes are on the crystal's structure and ground state.", "In our tests on compounds of Rh, Ir, Pd, Pt or Au with oxygen or a halogen, the gap in r²SCAN+rVV10 was typically 30 to 50% narrower than HSE06's, which may itself be too wide."], "structure": {"cell": {"a": 7.616, "b": 4.762, "c": 13.471}, "sites": [["Rb", "4c", 0.1427, 0.25, 0.2375], ["Rb", "4c", 0.1812, 0.25, 0.5318], ["Au", "4c", 0.1197, 0.25, 0.8731], ["F", "4c", 0.4206, 0.25, 0.1091]], "relaxed_in": "r²SCAN+rVV10", "starting_structure": "a calculated one from the Alexandria database"}, "values": {"mean_charges_e": {"Rb": 0.83, "Au": -0.78, "F": -0.88}, "mean_basin_volumes_Å3": {"Rb": 27.3, "Au": 49.2, "F": 18.3}}, "ground_state": {"method": "r²SCAN+rVV10", "program": "our DFT code", "energy_above_hull_meV_per_atom": 77, "magnetic_order": "none"}, "run_times": {"this_property": ["Our DFT code, r²SCAN+rVV10 single point with Bader charges (16 atoms, 108 k-points): 19 s on 16 vCPUs (Intel Xeon)."]}}